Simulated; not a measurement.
{"formula": "SrHfWO6", "space_group": "P-31c", "property": "lattice thermal conductivity", "of": {"temperature_K": 300}, "method": {"name": "the phonons' Boltzmann equation with three-phonon, four-phonon and isotope scattering, and wave-like tunnelling between branches, on forces from r²SCAN", "program": "The DFT code, phono3py 4.13 and FourPhonon 1.3, with our own scripts for the force constants", "known_error": "In our test of r²SCAN near 300 K on 44 crystals that are bonded in three dimensions, it lay typically 13% above single crystals' measured values and 50% above polycrystals', and one in ten was off by a factor of 2."}, "notes": ["The crystal is taken as perfectly ordered, and any mixing of its elements on one kind of site, as in a solid solution, would usually lower the conductivity, and greatly if their masses differ widely.", "The conductivity is a mean over directions, for the perfect lattice as it is at 0 K, whether or not that survives to this temperature.", "The force constants were fitted to the forces in 78 randomly displaced supercells, with Born charges found by perturbation theory with r²SCAN.", "The strongest bonds set the cubic forces' share, which says little of a loosely held atom.", "The carriers' medians are weighted by the heat that each mode carries, and that of the free path needn't be the product of the other two. These medians follow whichever modes still carry the heat, so more scattering can raise them.", "Branches are counted from the lowest at each wavevector.", "The phonons' mesh has 405 wavevectors, and a listed mode's share of the heat is that of all its equivalent wavevectors together. The modes nearest Γ also stand for the longer waves that the mesh misses, so their shares, and those of the lowest frequencies, depend on the mesh.", "Tunnelling between branches is in the conductivity, and is left out of the shares of the heat and of the medians.", "Wavevectors q are in the reciprocal axes of the conventional cell.", "The values leave out spin–orbit coupling.", "The remaining notes are on the crystal's structure and ground state.", "In a wide-gap oxide of Ti, V, Nb, Ta, Mo or W, the gap in r²SCAN is typically 0 to 15% below the measured edge of absorption, by our tests."], "structure": {"cell": {"a": 5.354, "c": 10.536}, "sites": [["Sr", "2b", 0, 0, 0], ["Hf", "2c", "1/3", "2/3", 0.25], ["W", "2d", "2/3", "1/3", 0.25], ["O", "12i", 0.021, 0.3894, 0.6467]], "relaxed_in": "r²SCAN", "starting_structure": "a calculated one from the Alexandria database"}, "values": {"conductivity_W_per_m_K": 3.8, "conductivity_by_axis_W_per_m_K": {"a": 4.3, "b": 4.3, "c": 2.6}, "isotopically_pure_conductivity_W_per_m_K": 3.8, "conductivity_in_100_nm_grains_W_per_m_K": 2.7, "conductivity_by_axis_within_one_100_nm_grain_W_per_m_K": {"a": 3.2, "b": 3.2, "c": 1.8}, "frequency_below_which_heat_is_carried_in_100_nm_grains_cm-1": {"50%": 59, "90%": 184}, "percent_of_heat_by_the_lowest_three_branches_in_100_nm_grains": 46, "lattice_thermal_diffusivity_mm2_per_s": 1.7, "isochoric_heat_capacity_MJ_per_m3_K": 2.17, "heat_carriers": {"median_free_path_nm": 27, "median_speed_km_per_s": 2.3, "median_lifetime_ps": 9.7, "percent_of_heat_capacity_that_carries_half_the_heat": 1.0}, "frequency_below_which_heat_is_carried_cm-1": {"50%": 49, "90%": 145}, "percent_of_heat_by_frequency_cm-1": {"0 to 25": 15, "25 to 50": 36, "50 to 75": 17, "75 to 100": 17, "100 to 125": 4, "125 to 150": 2, "150 to 175": 1, "175 to 200": 1, "200 to 225": 1, "225 to 250": 1, "over 250": 5}, "percent_of_heat_by_branch": {"1": 19, "2": 19, "3": 17, "4": 5, "5": 2, "6": 3, "7 to 54": 34}, "modes_that_carry_the_most_heat": [{"branch": 3, "at": "q = (1/9, 0, 0)", "equivalent_wavevectors": 6, "frequency_cm-1": 46, "speed_km_per_s": 5.7, "lifetime_ps": 23, "percent_of_heat": 9.6}, {"branch": 1, "at": "q = (1/9, 0, 1/5)", "equivalent_wavevectors": 12, "frequency_cm-1": 23, "speed_km_per_s": 2.4, "lifetime_ps": 43, "percent_of_heat": 5.3}, {"branch": 2, "at": "q = (1/9, 0, 1/5)", "equivalent_wavevectors": 12, "frequency_cm-1": 26, "speed_km_per_s": 2.9, "lifetime_ps": 29, "percent_of_heat": 5.1}, {"branch": 3, "at": "q = (0, 0, 1/5)", "equivalent_wavevectors": 2, "frequency_cm-1": 23, "speed_km_per_s": 3.6, "lifetime_ps": 84, "percent_of_heat": 3.9}, {"branch": 2, "at": "q = (1/9, 0, 0)", "equivalent_wavevectors": 6, "frequency_cm-1": 24, "speed_km_per_s": 2.9, "lifetime_ps": 24, "percent_of_heat": 2.8}, {"branch": 8, "at": "q = (1/9, 1/9, 0)", "equivalent_wavevectors": 6, "frequency_cm-1": 78, "speed_km_per_s": 5.2, "lifetime_ps": 11, "percent_of_heat": 2.7}, {"branch": 4, "at": "q = (1/9, 0, 1/5)", "equivalent_wavevectors": 12, "frequency_cm-1": 50, "speed_km_per_s": 3.6, "lifetime_ps": 8.2, "percent_of_heat": 2.3}, {"branch": 7, "at": "q = (1/9, 1/9, 1/5)", "equivalent_wavevectors": 6, "frequency_cm-1": 74, "speed_km_per_s": 4.6, "lifetime_ps": 11, "percent_of_heat": 2.1}], "heat_capacity_weighted_anharmonic_linewidth_percent_of_frequency": 2.7, "cubic_forces_at_classical_thermal_displacements_percent_of_harmonic": 15, "four_phonon_percent_of_heat_carrying_phonons_scattering": 7, "tunnelling_percent_of_conductivity": 9}, "ground_state": {"method": "r²SCAN", "program": "dft", "energy_above_hull_meV_per_atom": 101, "magnetic_order": "none"}, "notes_on_the_results": {"notes": ["The conductivity would be 7% higher without four-phonon scattering, and 1% higher in the relaxation-time approximation.", "Our own correction for the longest sound waves, which phono3py's mesh samples poorly, gives 13% of the conductivity.", "The grains' walls are taken to scatter every phonon. The conductivity in grains includes 0.32 W/(m K) of tunnelling, which was calculated again with the walls' scattering added to the modes' widths. The values by axis within one grain include tunnelling.", "Tunnelling isn't calculated again for the mean values without four-phonon scattering and with one isotope of each element, but is held at 0.32 W/(m K).", "By the fitted force constants, the lowest optical mode at Γ is 54 cm⁻¹, moving the atoms mostly along c, with 66% of its kinetic energy on Hf and 32% on W; and the lowest mode of the waves that double the cell, at M, is 30 cm⁻¹, with 41% of its kinetic energy on Sr, 32% on Hf, 17% on W and 10% on O. Under 40 cm⁻¹ the fit can be off by tens of cm⁻¹, and can hide a weak instability. A mode can be low because its atoms are heavy, so these shares needn't show which atom is held most loosely.", "A separate calculation of its harmonic spectrum, by frozen waves, found no imaginary mode at its own wavevectors."]}, "run_times": {"this_property": ["Drawing of randomly displaced supercells: 2 s on 4 vCPUs (AMD EPYC).", "r²SCAN single point, 42 runs: from 13 s (54 atoms, 3 k-points) to 38 s (90 atoms, 2 k-points) on 4 vCPUs (AMD EPYC), summing to 16 min.", "r²SCAN single point, 40 runs: from 9 s (72 atoms, 6 k-points) to 28 s (90 atoms, 2×2×2 k-mesh) on 16 vCPUs, summing to 10 min.", "r²SCAN DFPT permittivity and Born charges with their ground state (18 atoms, 48 k-points, further k-points of its own for the field's response): 19 s on 16 vCPUs (AMD EPYC).", "phono3py and FourPhonon, phonon Boltzmann transport with three-phonon scattering and randomly sampled four-phonon processes, after a fit of force constants to given forces (18 atoms, 405 three-phonon q-points): 3.7 min on 16 vCPUs (AMD EPYC).", "Together these used 4.9 vCPU-hours."]}}